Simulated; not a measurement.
{"formula": "Sr2AgSn5", "space_group": "I4mm", "property": "optical response and colour of a metal", "method": {"name": "r²SCAN", "program": "dft", "known_error": "In our tests on 21 metals, its reflectance near 633 nm missed the measured one by 4 percentage points in the median, but by 19 to 28 in copper, TiN and AuAl₂, and in an earlier test by 38 in VN."}, "notes": ["The spectrum is that of independent particles, without local fields or spin–orbit coupling. The free electrons' damping isn't calculated, but taken as 0.1 eV. The transitions between bands are smeared by 0.1 eV, and their lifetimes, which would smooth peaks and dips, are left out.", "A reflectance is a flat surface's at normal incidence, and the colour is that of its mirror reflection in daylight. They and ε are means over polarisations. The film is free-standing and has that mean ε, and the sunlight is AM1.5G. The sphere is far smaller than the wavelength, and a value for a range is a mean over photon energy.", "The lowest plasmon is taken as the first energy at which ε₁ rises through zero with an ε₂ under 2, or under 5 if that zero is sharp. The strongest peak of energy loss can lie far higher. Over 8 eV ε₁ often grazes zero, so the plasmon can be many eV wide, and another zero could have counted. Its energy hasn't been tested against measurement.", "The remaining notes are on the crystal's structure and ground state.", "r²SCAN puts grey tin, the reference for Sn, about 0.1 eV per atom too far below white tin, the metal (against the real difference in Mehl et al., arXiv:2010.07168). So a metal's formation energy can be about 0.1 eV too high for each Sn atom, as our fit to measured intermetallics also finds, with a wide scatter. That changes its energy above the hull only where elemental Sn is a competing phase."], "structure": {"cell": {"a": 6.637, "c": 10.82}, "sites": [["Sr", "4b", 0, 0.5, 0], ["Ag", "2a", 0, 0, 0.1302], ["Sn", "2a", 0, 0, 0.5662], ["Sn", "8c", 0.2368, 0.2368, 0.76]], "relaxed_in": "r²SCAN", "starting_structure": "a calculated one from the Alexandria database"}, "values": {"unscreened_plasma_energy_of_free_electrons_eV": 4.19, "least_unscreened_plasma_energy_over_polarisations_eV": 2.41, "polarisation_of_plasmon_and_onset": "across c", "lowest_plasmon_eV": 11.95, "interband_onset_eV": null, "reflectance_percent": {"450 nm": 66, "550 nm": 65, "633 nm": 63, "650 nm": 64}, "permittivity_at_633_nm": {"ε1": -5.4, "ε2": 20}, "interband_ε2": {"0.5 eV": 55, "0.75 eV": 78, "1 eV": 38, "1.25 eV": 29, "1.5 eV": 23, "2 eV": 20, "3 eV": 9.4, "5 eV": 5.8}, "plasmonic_quality_−ε1/ε2_at_633_nm": 0.27, "colour_CIELAB": {"L*": 84, "a*": -1, "b*": 0, "C*": 1}, "sunlight_absorbed_by_an_opaque_piece_percent": 35, "daylight_through_a_10_nm_film_percent": 23, "width_of_hyperbolic_range_eV": 0.0, "absorption_of_a_small_sphere_in_water_um2_per_um3": {"400 to 700 nm": 15, "700 to 1350 nm": 3.3}, "mean_interband_ε2_from_800_to_2500_nm": 46}, "ground_state": {"method": "r²SCAN", "program": "dft", "energy_above_hull_meV_per_atom": 105, "magnetic_order": "none"}, "notes_on_the_results": {"notes": ["The free electrons' plasma energy is 4.19 eV (4.8 across c and 2.4 along c). The plasmon is given for light polarised across c, where the crystal conducts best. That polarisation's ε₁ first rises through zero at 0.48 eV, but with an ε₂ of 94 that is too damped to count as a plasmon. The lowest zero that is sharp, or has little loss, is the plasmon at 11.95 eV.", "Up to 8 eV, the mean ε₂ of the transitions between bands has a local peak of 90 at 0.7 eV. For light polarised across c, the ε₂ of the transitions between bands is already over 1 at 0.3 eV, the lowest energy that is looked at, so no onset is given. A clear window, in which it stays under 1 just above the plasmon, is looked for only where the plasmon lies under 5 eV.", "At 633 nm, by axis, ε is −15 + 20i across c and 13 + 21i along c. Depending on the polarisation, it reflects 70% across c and 50% along c, a contrast of 21 points by the unrounded values.", "The absorption of a small sphere of it in water has no strong, clear peak between 0.5 and 5 eV, but rises to 95 μm² per μm³ by 5 eV. The sphere's plasmon needs ε₁ near −3.5 and a small ε₂.", "From 0.64 eV to 2.55 eV, ε₁ is negative for one polarisation and positive for another. But to count as hyperbolic it has to be larger in size than ε₂ in both, and no such range is 0.05 eV wide. Within that stretch it comes nearest at 1.78 eV, where ε is −17 + 22i across c and 16 + 20i along c."]}, "run_times": {"this_property": ["r²SCAN single point with independent-particle optics (8 atoms, 245 k-points, 130 bands, k·p interpolation between the k-points): 2.3 min on 4 vCPUs (Intel Xeon)."]}}